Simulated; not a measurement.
{"formula": "BaAu11Sn", "space_group": "C2/m", "property": "Mössbauer parameters", "of": {"nucleus": "119Sn"}, "method": {"name": "r²SCAN", "program": "dft", "known_error": "In our tests its isomer shifts missed 27 measured ones by 0.12 mm/s on average, and its splittings were typically a quarter off, and too large for tin(II)."}, "notes": ["The parameters are for atoms at rest. Velocities are for the γ ray of 23.87 keV. The splitting has the sign of eQVzz, for the excited level's tabulated quadrupole moment Q of −132 mb (Stone, IAEA, INDC(NDS)-0833, 2021).", "The isomer shift is against CaSnO₃ or SnO₂, from the density at the nucleus by a straight line that is fitted to the measured shifts of 27 sites. How well it ranks similar crystals hasn't been tested.", "Spin–orbit coupling is left out, which can move the gradients at and beside Au and Sn. In our tests it moved some heavy elements' by next to nothing, and Bi's in Bi₂Se₃ by over half."], "values": {"sites": {"Sn": {"isomer_shift_mm_per_s": 1.77, "quadrupole_splitting_mm_per_s": 1.14, "Vzz_1e21_V_per_m2": -12.9, "asymmetry": 0.67, "Vzz_axis": "at 31° to its shortest bond (to Au)"}}}, "structure": {"cell": {"a": 5.596, "b": 12.971, "c": 7.564, "beta": 106.28}, "sites": [["Ba", "2a", 0, 0, 0], ["Au", "2c", 0, 0, 0.5], ["Au", "4e", 0.25, 0.25, 0], ["Au", "8j", 0.0783, 0.391, 0.2147], ["Au", "8j", 0.1214, 0.1851, 0.3485], ["Sn", "2d", 0, 0.5, 0.5]], "relaxed_in": "r²SCAN", "starting_structure": "a calculated one from the Alexandria database"}, "ground_state": {"method": "r²SCAN", "program": "dft", "energy_above_hull_meV_per_atom": 33, "magnetic_order": "none"}, "notes_on_the_results": {"notes": ["By Löwdin's projections, Sn's valence shell holds 1.54 s and 3.02 p electrons, of which the p orbital along the axis of Vzz holds 1.06 electrons, and the two across it 0.98 each on average. These counts move charge from anions to cations, so they compare only between sites with like neighbours, and to about 0.03 electron. In our tests an imbalance of under 0.2 electron followed the gradient poorly. In a few test crystals an s electron was worth about +3.6 mm/s of shift, and a p electron −0.4."]}, "run_times": {"this_property": ["r²SCAN single point with electric field gradients, 2 runs (13 atoms): 22 s (756 k-points) and 23 s (360 k-points) on 16 vCPUs (AMD EPYC).", "r²SCAN single point (13 atoms, 360 k-points): 53 s on 16 vCPUs (Intel Xeon).", "Together these used 26 vCPU-minutes."]}}